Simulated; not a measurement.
{"formula": "InSbO4", "space_group": "P2_1/c", "property": "electric field gradients and quadrupole couplings", "method": {"name": "r²SCAN", "program": "dft", "known_error": "In our tests on 74 crystals, 83 quadrupole couplings of various elements lay typically 10% from the measured ones, and within 25% four times in five, though small ones can be far off."}, "notes": ["The gradients are for atoms at rest. Vzz is the tensor's principal value of largest size. A coupling is the size of eQVzz/h, for the isotope's tabulated quadrupole moment Q (Stone, IAEA, INDC(NDS)-0833, 2021). A site's number counts its element's sites in the structure's order.", "Spin–orbit coupling is left out, which can move the gradients at and beside In and Sb. In our tests it moved some heavy elements' by next to nothing, and Bi's in Bi₂Se₃ by over half.", "The remaining notes are on the crystal's structure and ground state.", "The crystal lies 12 meV per atom above another structure of this formula, one from Alexandria in space group P2_1/c too but with its atoms arranged differently.", "The gap of an oxide of Zn, Cd, In or tetravalent Sn in r²SCAN is often half the real one."], "caution": "Some of these results are doubtful; see the notes after them.", "structure": {"cell": {"a": 7.516, "b": 5.245, "c": 7.434, "beta": 100.9}, "sites": [["In", "4e", 0.1587, 0.2427, 0.3575], ["Sb", "4e", 0.3311, 0.7478, 0.1854], ["O", "4e", 0.1001, 0.5698, 0.1861], ["O", "4e", 0.193, 0.0547, 0.1032], ["O", "4e", 0.3221, 0.6039, 0.9364], ["O", "4e", 0.4335, 0.0776, 0.8061]], "relaxed_in": "r²SCAN", "starting_structure": "a calculated one from the Materials Project"}, "values": {"sites": {"In": {"Vzz_1e21_V_per_m2": -6.65, "asymmetry": 0.65, "isotope": "115In", "quadrupole_coupling_size_MHz": 124, "highest_NQR_line_MHz": 20.0}, "Sb": {"Vzz_1e21_V_per_m2": 6.62, "asymmetry": 0.35, "Vzz_axis": "towards a neighbouring O", "isotope": "121Sb", "quadrupole_coupling_size_MHz": 86.9, "highest_NQR_line_MHz": 25.5}, "O1": {"Vzz_1e21_V_per_m2": -8.93, "asymmetry": 0.75, "isotope": "17O", "quadrupole_coupling_size_MHz": 5.53, "highest_NQR_line_MHz": 1.52}, "O2": {"Vzz_1e21_V_per_m2": -9.77, "asymmetry": 0.87, "isotope": "17O", "quadrupole_coupling_size_MHz": 6.05, "highest_NQR_line_MHz": 1.63}, "O3": {"Vzz_1e21_V_per_m2": -11.0, "asymmetry": 0.77, "isotope": "17O", "quadrupole_coupling_size_MHz": 6.81, "highest_NQR_line_MHz": 1.87}, "O4": {"Vzz_1e21_V_per_m2": 11.7, "asymmetry": 0.96, "isotope": "17O", "quadrupole_coupling_size_MHz": 7.24, "highest_NQR_line_MHz": 1.93}}}, "ground_state": {"method": "r²SCAN", "program": "dft", "energy_above_hull_meV_per_atom": 12, "magnetic_order": "none"}, "notes_on_the_results": {"notes": ["By Löwdin's projections, Sb's p orbital along the axis of Vzz holds 0.58 electrons, and the two across it 0.58 each on average. These counts move charge from anions to cations, so they compare only between sites with like neighbours, and to about 0.03 electron. In our tests an imbalance of under 0.2 electron followed the gradient poorly.", "Where the asymmetry is near 1, Vzz's sign and axis say little."]}, "run_times": {"this_property": ["r²SCAN single point with electric field gradients (24 atoms, 128 k-points): 9 s on 16 vCPUs (AMD EPYC).", "r²SCAN single point (24 atoms, 128 k-points): 13 s on 16 vCPUs (AMD EPYC).", "Together these used 5.9 vCPU-minutes."]}}